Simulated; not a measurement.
{"formula": "MgB12C2", "space_group": "C2/c", "property": "phonon spectrum", "method": {"name": "harmonic phonons by finite displacements in r²SCAN", "program": "The DFT code for the forces and phonopy 4.13 for the interpolation, with our own scripts for the force constants and sums", "known_error": "In our tests of r²SCAN on insulators without moments, the highest optical frequency at Γ, without any longitudinal shift, was typically 1.3% from the measured one (91 crystals) and the entropy at 298 K 1.2% (62), with nine in ten within about 6 and 4%, but one soft polar mode was 30% too low."}, "notes": ["The force constants are from frozen waves at 6 distinct wavevectors, on a superlattice that is at least 11 Å across.", "The LO–TO splitting is from Born charges and ε∞ found by perturbation theory with r²SCAN.", "The sums over the modes are given whether or not the crystal survives to each temperature, and leave out anharmonicity and thermal expansion.", "An instability between the calculated wavevectors could be missed, as could a weak one to a uniform strain.", "The Debye temperature is that of a Debye spectrum with the same mean frequency, and can lie far from the usual one, which rests on the sound waves.", "The dispersion's lines are in the reciprocal axes of the conventional cell, and run from Γ up to the wave that doubles the primitive cell. A point with * is interpolated, which is least sure for the lowest branches, and can make a real mode imaginary. At ζ = 0 the longitudinal modes have their shift for that direction.", "Wavevectors q are in the reciprocal axes of the conventional cell. After ≡ comes the shortest equivalent one.", "The remaining notes are on the crystal's structure and ground state.", "The gap in r²SCAN is typically 20 to 30% too narrow, by our tests."], "structure": {"cell": {"a": 7.243, "b": 8.759, "c": 7.239, "beta": 105.33}, "sites": [["Mg", "4e", 0, 0.1672, 0.25], ["B", "8f", 0.0752, 0.2529, 0.9786], ["B", "8f", 0.103, 0.083, 0.8523], ["B", "8f", 0.1026, 0.4239, 0.8534], ["B", "8f", 0.1303, 0.3611, 0.6201], ["B", "8f", 0.1312, 0.1442, 0.6184], ["B", "8f", 0.2283, 0.2504, 0.8254], ["C", "8f", 0.2471, 0.0406, 0.4977]], "relaxed_in": "r²SCAN", "starting_structure": "a calculated one from the Open Quantum Materials Database"}, "values": {"has_imaginary_modes": false, "highest_frequency_cm-1": 1113, "optical_frequencies_at_gamma_cm-1": [198, 216, 221, 244, 328, 353, 394, 401, 405, 406, 431, 476, 486, 508, 513, 537, 540, 551, 566, 567, 574, 575, 588, 591, 599, 600, 607, 608, 614, 615, 640, 668, 671, 672, 691, 703, 703, 709, 717, 721, 729, 729, 738, 743, 759, 760, 765, 768, 790, 792, 806, 807, 815, 818, 832, 837, 840, 846, 850, 856, 874, 875, 890, 891, 894, 916, 928, 931, 945, 948, 955, 963, 976, 992, 993, 998, 1000, 1005, 1026, 1031, 1036, 1045, 1064, 1091, 1092, 1095, 1103], "frequencies_at_zone_boundary_cm-1": {"q = (1/2, 1/2, 1/2)": [167, 194, 217, 233, 233, 281, 308, 309, 350, 360, 394, 403, 406, 440, 448, 487, 506, 524, 532, 542, 543, 558, 562, 571, 578, 588, 592, 600, 602, 605, 620, 623, 624, 639, 646, 653, 683, 691, 694, 697, 711, 722, 727, 727, 736, 738, 750, 756, 758, 767, 768, 773, 791, 796, 801, 805, 819, 824, 830, 838, 846, 847, 860, 865, 880, 890, 893, 914, 920, 921, 938, 943, 951, 960, 961, 968, 995, 1003, 1005, 1011, 1013, 1016, 1030, 1032, 1043, 1048, 1088, 1098, 1102, 1111], "q = (0, 0, 1/2)": [175, 175, 203, 203, 251, 251, 277, 277, 336, 336, 359, 359, 433, 433, 482, 482, 510, 510, 519, 519, 528, 528, 542, 542, 591, 591, 609, 609, 619, 619, 640, 640, 653, 653, 665, 665, 673, 673, 679, 679, 687, 687, 720, 720, 738, 738, 752, 752, 766, 766, 790, 790, 804, 804, 815, 815, 832, 832, 844, 844, 851, 851, 864, 864, 890, 890, 912, 912, 916, 916, 937, 937, 947, 947, 961, 961, 991, 991, 1002, 1002, 1019, 1019, 1028, 1028, 1053, 1053, 1092, 1092, 1102, 1102], "q = (1, 0, 0) ≡ (0, 1, 0)": [188, 198, 224, 236, 253, 306, 330, 368, 396, 396, 402, 405, 431, 432, 436, 502, 513, 516, 522, 539, 549, 553, 553, 569, 569, 584, 585, 587, 590, 595, 601, 613, 643, 644, 660, 672, 674, 689, 693, 710, 714, 714, 718, 726, 726, 729, 749, 750, 762, 769, 772, 772, 779, 785, 800, 806, 819, 821, 833, 835, 846, 849, 857, 862, 863, 887, 891, 903, 910, 918, 929, 951, 956, 968, 974, 983, 988, 994, 995, 1001, 1014, 1021, 1027, 1031, 1035, 1064, 1092, 1095, 1101, 1113], "q = (1/2, 1/2, 0)": [194, 194, 204, 216, 275, 283, 294, 301, 361, 368, 392, 405, 432, 441, 472, 472, 481, 491, 530, 533, 535, 537, 558, 562, 578, 581, 586, 597, 610, 622, 634, 637, 641, 644, 659, 662, 668, 676, 681, 691, 702, 710, 725, 733, 740, 748, 751, 759, 761, 762, 765, 778, 793, 803, 809, 809, 820, 824, 835, 836, 849, 849, 865, 867, 882, 889, 891, 900, 912, 919, 935, 948, 956, 958, 963, 972, 991, 993, 1006, 1008, 1013, 1017, 1021, 1028, 1045, 1053, 1093, 1098, 1103, 1104], "q = (1, 0, 1/2) ≡ (0, 1, 1/2)": [200, 200, 225, 225, 300, 300, 353, 353, 394, 394, 405, 405, 434, 434, 460, 460, 501, 501, 518, 518, 552, 552, 562, 562, 579, 579, 600, 600, 615, 615, 627, 627, 630, 630, 644, 644, 655, 655, 700, 700, 715, 715, 733, 733, 743, 743, 751, 751, 761, 761, 770, 770, 782, 782, 813, 813, 823, 823, 832, 832, 847, 847, 854, 854, 876, 876, 886, 886, 916, 916, 944, 944, 961, 961, 982, 982, 987, 987, 1006, 1006, 1012, 1012, 1029, 1029, 1044, 1044, 1097, 1097, 1106, 1106]}, "dispersion_cm-1": {"(ζ, 0, 0)": {"ζ = 0": [0, 0, 0, 198, 221, 242, 244, 328, 361, 394, 401, 406, 406, 431, 476, 486, 508, 513, 537, 540, 551, 566, 567, 574, 575, 588, 591, 599, 600, 608, 608, 614, 615, 640, 668, 671, 672, 691, 703, 704, 709, 717, 721, 729, 729, 738, 743, 759, 760, 765, 768, 790, 792, 806, 807, 815, 818, 832, 837, 840, 846, 851, 856, 875, 875, 890, 891, 903, 916, 928, 931, 945, 948, 955, 963, 976, 992, 993, 998, 1004, 1010, 1026, 1031, 1036, 1045, 1064, 1091, 1093, 1095, 1103], "ζ = 1/2*": [188, 188, 201, 220, 263, 276, 304, 336, 344, 362, 397, 405, 430, 435, 458, 484, 499, 511, 517, 520, 531, 538, 549, 561, 577, 594, 600, 602, 615, 617, 631, 633, 639, 645, 650, 653, 673, 676, 679, 683, 701, 721, 725, 734, 738, 741, 745, 754, 756, 766, 767, 781, 795, 806, 812, 814, 822, 826, 836, 844, 851, 852, 856, 866, 870, 884, 888, 911, 914, 916, 937, 948, 954, 956, 969, 970, 991, 994, 1005, 1006, 1011, 1018, 1024, 1031, 1042, 1054, 1093, 1097, 1102, 1106], "ζ = 1": [188, 198, 224, 236, 253, 306, 330, 368, 396, 396, 402, 405, 431, 432, 436, 502, 513, 516, 522, 539, 549, 553, 553, 569, 569, 584, 585, 587, 590, 595, 601, 613, 643, 644, 660, 672, 674, 689, 693, 710, 714, 714, 718, 726, 726, 729, 749, 750, 762, 769, 772, 772, 779, 785, 800, 806, 819, 821, 833, 835, 846, 849, 857, 862, 863, 887, 891, 903, 910, 918, 929, 951, 956, 968, 974, 983, 988, 994, 995, 1001, 1014, 1021, 1027, 1031, 1035, 1064, 1092, 1095, 1101, 1113]}, "(0, ζ, 0)": {"ζ = 0": [0, 0, 0, 198, 216, 221, 270, 328, 353, 394, 401, 405, 407, 431, 476, 486, 508, 513, 537, 540, 551, 566, 567, 574, 575, 588, 591, 599, 601, 607, 608, 614, 615, 641, 668, 671, 672, 691, 703, 703, 710, 717, 721, 729, 729, 738, 743, 759, 760, 765, 768, 790, 792, 806, 807, 815, 818, 833, 837, 840, 847, 850, 856, 874, 875, 890, 891, 894, 917, 928, 931, 947, 948, 955, 965, 976, 992, 993, 1000, 1005, 1018, 1026, 1031, 1039, 1045, 1064, 1091, 1092, 1095, 1103], "ζ = 1/2*": [149, 168, 197, 205, 234, 238, 293, 329, 353, 385, 416, 436, 441, 457, 459, 468, 494, 499, 508, 517, 533, 547, 551, 562, 566, 593, 597, 606, 620, 626, 636, 640, 642, 648, 658, 668, 673, 681, 687, 687, 696, 702, 719, 730, 737, 740, 746, 757, 766, 772, 776, 784, 792, 799, 803, 807, 813, 829, 830, 836, 839, 839, 849, 857, 883, 892, 896, 904, 917, 923, 925, 946, 954, 963, 965, 979, 993, 993, 1006, 1008, 1009, 1020, 1028, 1035, 1038, 1064, 1092, 1094, 1098, 1109], "ζ = 1": [188, 198, 224, 236, 253, 306, 330, 368, 396, 396, 402, 405, 431, 432, 436, 502, 513, 516, 522, 539, 549, 553, 553, 569, 569, 584, 585, 587, 590, 595, 601, 613, 643, 644, 660, 672, 674, 689, 693, 710, 714, 714, 718, 726, 726, 729, 749, 750, 762, 769, 772, 772, 779, 785, 800, 806, 819, 821, 833, 835, 846, 849, 857, 862, 863, 887, 891, 903, 910, 918, 929, 951, 956, 968, 974, 983, 988, 994, 995, 1001, 1014, 1021, 1027, 1031, 1035, 1064, 1092, 1095, 1101, 1113]}, "(0, 0, ζ)": {"ζ = 0": [0, 0, 0, 198, 221, 241, 244, 328, 362, 394, 401, 405, 406, 431, 476, 486, 508, 513, 537, 540, 551, 566, 567, 574, 575, 588, 591, 599, 600, 607, 608, 614, 615, 640, 668, 671, 672, 691, 703, 704, 709, 717, 721, 729, 729, 738, 743, 759, 760, 765, 769, 790, 792, 806, 807, 815, 818, 832, 837, 840, 846, 850, 856, 875, 876, 890, 891, 902, 916, 928, 931, 945, 948, 955, 963, 976, 992, 993, 998, 1004, 1010, 1026, 1032, 1036, 1045, 1064, 1091, 1093, 1095, 1103], "ζ = 1/4*": [106, 112, 161, 199, 219, 246, 247, 318, 330, 369, 370, 412, 433, 441, 481, 495, 498, 506, 513, 528, 535, 551, 553, 560, 576, 586, 596, 603, 604, 614, 625, 634, 638, 658, 661, 662, 674, 685, 696, 698, 702, 705, 713, 721, 729, 738, 740, 761, 763, 777, 782, 784, 796, 812, 814, 825, 826, 826, 829, 841, 847, 853, 855, 871, 873, 894, 901, 912, 918, 922, 939, 942, 946, 947, 959, 972, 989, 993, 999, 1004, 1013, 1024, 1030, 1032, 1047, 1060, 1091, 1093, 1098, 1103], "ζ = 1/2": [175, 175, 203, 203, 251, 251, 277, 277, 336, 336, 359, 359, 433, 433, 482, 482, 510, 510, 519, 519, 528, 528, 542, 542, 591, 591, 609, 609, 619, 619, 640, 640, 653, 653, 665, 665, 673, 673, 679, 679, 687, 687, 720, 720, 738, 738, 752, 752, 766, 766, 790, 790, 804, 804, 815, 815, 832, 832, 844, 844, 851, 851, 864, 864, 890, 890, 912, 912, 916, 916, 937, 937, 947, 947, 961, 961, 991, 991, 1002, 1002, 1019, 1019, 1028, 1028, 1053, 1053, 1092, 1092, 1102, 1102]}}, "density_of_states": {"bin_width_cm-1": 100, "percent_of_modes": [0, 2, 5, 5, 7, 12, 14, 15, 15, 12, 11, 2]}, "mean_frequency_cm-1": 714, "mean_frequency_by_element_cm-1": {"Mg": 273, "B": 744, "C": 757}, "debye_temperature_of_the_mean_frequency_K": 1370, "widest_gap_cm-1": 23, "branch_groups": [{"branches": 86, "range_cm-1": [0, 1064], "kinetic_energy_percent": {"B": 79, "C": 14}}, {"branches": 4, "range_cm-1": [1087, 1113], "kinetic_energy_percent": {"B": 96}}], "zero_point_energy_meV_per_atom": 132.8, "vibrational_free_energy_meV_per_atom": {"50 K": 133, "100 K": 133, "200 K": 131, "298 K": 127, "600 K": 92, "1000 K": 0}, "vibrational_entropy_J_per_K_mol_atoms": {"50 K": 0.0, "100 K": 0.5, "200 K": 2.5, "298 K": 5.8, "600 K": 16.5, "1000 K": 27.4}, "isochoric_heat_capacity_J_per_K_mol_atoms": {"50 K": 0.2, "100 K": 1.3, "200 K": 5.6, "298 K": 10.7, "600 K": 19.4, "1000 K": 22.7}, "isochoric_specific_heat_at_298_K_J_per_g_K": 0.904, "mean_on_site_force_constant_N_per_m": {"Mg": 125, "B": 381, "C": 441}, "rms_displacement_along_one_axis_at_298_K_Å": {"Mg": 0.076, "B": 0.055, "C": 0.052}, "rms_displacement_along_one_axis_at_0_K_Å": {"Mg": 0.053, "B": 0.049, "C": 0.046}, "rms_displacement_by_axis_at_298_K_Å": {"Mg": {"a": 0.071, "b": 0.08, "c": 0.071}, "B": {"a": 0.055, "b": 0.056, "c": 0.055}, "C": {"a": 0.052, "b": 0.051, "c": 0.052}}}, "ground_state": {"method": "r²SCAN", "program": "dft", "energy_above_hull_meV_per_atom": 0, "magnetic_order": "none"}, "notes_on_the_results": {"notes": ["The optical frequencies at Γ are without the shift of the longitudinal modes, which takes none above the highest.", "The zone's boundary is listed only where a wave doubles the cell. The softest mode there has 54% of its kinetic energy on Mg and 40% on B, and moves the atoms mostly along b. Mg moves furthest."]}, "run_times": {"this_property": ["r²SCAN single point, 208 runs: from 6 s (30 atoms, 96 k-points) to 65 s (60 atoms, 48 k-points) on 16 vCPUs, summing to 71 min.", "r²SCAN DFPT permittivity and Born charges with their ground state (30 atoms, 63 k-points, further k-points of its own for the field's response): 33 s on 16 vCPUs (AMD EPYC).", "phonopy, phonon spectrum and thermal properties from given force constants (30 atoms): 16 s on 4 vCPUs (AMD EPYC).", "phonopy, phonon density of states from given force constants (30 atoms): 8 s on 4 vCPUs (AMD EPYC).", "phonopy, phonon dispersion from given force constants (30 atoms): 2 s on 4 vCPUs (AMD EPYC).", "Together these used 19 vCPU-hours."]}}